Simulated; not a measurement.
{"material": "amorphous Ca₀.₉Hf₀.₁O₁.₁ on GaN", "family": "amorphous insulators on GaN and silicon carbide", "design": {"channel": "GaN", "host": "Ca", "guest": "Hf", "share": 0.1, "nitrogen": 0}, "what": "one periodic stack of amorphous Ca₀.₉Hf₀.₁O₁.₁ and GaN(0001), with two interfaces", "formula": "Ca50Ga120Hf5H18N120O69", "method": "Quenched from the melt with the learned potential PET-MAD, and partly relaxed in r²SCAN with the channel's inner planes held. The barriers use this stack's line-up, HSE06 edges for the channel, and dielectric-dependent PBE0 edges for the vibrating glass. The channel is two mirrored halves, whose backs are capped with hydrogen and face each other across a gap.", "check_against_measurements": {"summary": "Barriers for holes were compared with 18 photoemission values from three groups, mostly of simple oxides on GaN. A change of insulator within one group's values was 0.63 eV off, against 1.03 eV for predicting no change, but among the metal oxides alone it was hardly better than predicting no change. Barriers for electrons failed the same check (1.6 eV off, no better than no change), and oxynitrides, the interface's own dipole and the other properties are unchecked.", "properties": {"barrier for holes": {"bar": "missed, with an error in a change of 0.63 eV, where 0.5 was allowed and predicting no change gives 1.03", "least_change_taken_as_resolved": "0.65 eV"}}, "failed": {"barrier for electrons": "an error in a change of 1.63 eV, against a bar of 0.50 and 1.60 for predicting no change"}}, "known_limit": "Against 12 measured cases on GaN and SiC, ten of this method's conduction edges were within about 0.8 eV, as often high as low. MgO's was about 3 eV too low, and that of an oxide of Al and Ti 1.5 eV too high. So a change in the barrier for electrons between insulators was no better than predicting none.", "caveats": ["By our own rule, a cell is partly crystallised if its cations' strongest Bragg peak is over half a perfect crystal's. Glassy ones have 0.15 to 0.4 of it, and some lie between.", "The hybrid's gaps of these glasses can miss those of real films by about 2 eV either way. Silica's is 9.9 eV against a measured 8.9 (Afanas'ev and Stesmans, 2000), and MgO's barriers on GaN are 2.3 eV for holes and 0.1 for electrons, against a measured 1.2 and 2.8 (Supardan and colleagues, 2019)."], "quench_ps": 13.8, "partly_crystallised": false, "strongest_bragg_peak_of_the_cations": 0.362, "barriers_ev": {"electrons": 1.621, "holes": 0.139}, "r2scan_gap_at_one_k_point_ev": 1.45, "largest_force_left_ev_angstrom": 0.337, "structure_from_learned_potential": {"lattice_angstrom": [[9.567, 5.524, 0.0], [-9.567, 5.524, 0.0], [0.0, 0.0, 53.737]], "sites_fractional": [["Ga", 0.9978, 0.4982, 0.5143], ["Ga", 0.166, 0.8319, 0.5229], ["Ga", 0.0002, 0.9962, 0.5249], ["Ga", 0.1659, 0.3297, 0.5244], ["Ga", 0.3351, 0.6613, 0.5232], ["Ga", 0.3334, 0.1622, 0.5226], ["Ga", 0.4982, 0.4952, 0.5233], ["Ga", 0.6649, 0.8287, 0.524], ["Ga", 0.4964, 0.9913, 0.5223], ["Ga", 0.6738, 0.3304, 0.5225], ["Ga", 0.8329, 0.6637, 0.5232], ["Ga", 0.8316, 0.1617, 0.5148], ["N", 0.168, 0.6642, 0.5106], ["N", 0.3333, 0.9957, 0.5101], ["N", 0.1655, 0.1634, 0.5112], ["N", 0.3304, 0.4943, 0.5106], ["N", 0.4993, 0.8276, 0.5103], ["N", 0.5039, 0.3292, 0.5111], ["N", 0.6655, 0.6641, 0.5109], ["N", 0.8332, 0.995, 0.5107], ["N", 0.6631, 0.1588, 0.5095], ["N", 0.8319, 0.4977, 0.5088], ["N", 1.0, 0.8316, 0.5107], ["N", 0.9991, 0.3303, 0.5095], ["Ga", 0.1699, 0.6695, 0.4733], ["Ga", 0.3334, 1.0, 0.474], ["Ga", 0.1664, 0.1658, 0.4747], ["Ga", 0.3335, 0.4994, 0.4744], ["Ga", 0.5004, 0.8326, 0.4742], ["Ga", 0.4998, 0.333, 0.4745], ["Ga", 0.666, 0.666, 0.4746], ["Ga", 0.8334, 0.996, 0.4735], ["Ga", 0.6638, 0.1656, 0.4729], ["Ga", 0.8307, 0.5003, 0.4726], ["Ga", 0.0, 0.8333, 0.4745], ["Ga", 0.0022, 0.3329, 0.4721], ["N", 0.0, 0.5, 0.4619], ["N", 0.1667, 0.8333, 0.4619], ["N", 0.0, 0.0, 0.4619], ["N", 0.1667, 0.3333, 0.4619], ["N", 0.3333, 0.6667, 0.4619], ["N", 0.3333, 0.1667, 0.4619], ["N", 0.5, 0.5, 0.4619], ["N", 0.6667, 0.8333, 0.4619], ["N", 0.5, 0.0, 0.4619], ["N", 0.6667, 0.3333, 0.4619], ["N", 0.8333, 0.6667, 0.4619], ["N", 0.8333, 0.1667, 0.4619], ["Ga", 0.0, 0.5, 0.4255], ["Ga", 0.1667, 0.8333, 0.4255], ["Ga", 0.0, 0.0, 0.4255], ["Ga", 0.1667, 0.3333, 0.4255], ["Ga", 0.3333, 0.6667, 0.4255], ["Ga", 0.3333, 0.1667, 0.4255], ["Ga", 0.5, 0.5, 0.4255], ["Ga", 0.6667, 0.8333, 0.4255], ["Ga", 0.5, 0.0, 0.4255], ["Ga", 0.6667, 0.3333, 0.4255], ["Ga", 0.8333, 0.6667, 0.4255], ["Ga", 0.8333, 0.1667, 0.4255], ["N", 0.1667, 0.6667, 0.4136], ["N", 0.3333, 1.0, 0.4136], ["N", 0.1667, 0.1667, 0.4136], ["N", 0.3333, 0.5, 0.4136], ["N", 0.5, 0.8333, 0.4136], ["N", 0.5, 0.3333, 0.4136], ["N", 0.6667, 0.6667, 0.4136], ["N", 0.8333, 1.0, 0.4136], ["N", 0.6667, 0.1667, 0.4136], ["N", 0.8333, 0.5, 0.4136], ["N", 0.0, 0.8333, 0.4136], ["N", 1.0, 0.3333, 0.4136], ["Ga", 0.1667, 0.6667, 0.3771], ["Ga", 0.3333, 1.0, 0.3771], ["Ga", 0.1667, 0.1667, 0.3771], ["Ga", 0.3333, 0.5, 0.3771], ["Ga", 0.5, 0.8333, 0.3771], ["Ga", 0.5, 0.3333, 0.3771], ["Ga", 0.6667, 0.6667, 0.3771], ["Ga", 0.8333, 1.0, 0.3771], ["Ga", 0.6667, 0.1667, 0.3771], ["Ga", 0.8333, 0.5, 0.3771], ["Ga", 0.0, 0.8333, 0.3771], ["Ga", 1.0, 0.3333, 0.3771], ["N", 0.0, 0.5, 0.3652], ["N", 0.1667, 0.8333, 0.3652], ["N", 0.0, 0.0, 0.3652], ["N", 0.1667, 0.3333, 0.3652], ["N", 0.3333, 0.6667, 0.3652], ["N", 0.3333, 0.1667, 0.3652], ["N", 0.5, 0.5, 0.3652], ["N", 0.6667, 0.8333, 0.3652], ["N", 0.5, 0.0, 0.3652], ["N", 0.6667, 0.3333, 0.3652], ["N", 0.8333, 0.6667, 0.3652], ["N", 0.8333, 0.1667, 0.3652], ["Ga", 0.0, 0.5, 0.3288], ["Ga", 0.1667, 0.8333, 0.3288], ["Ga", 0.0, 0.0, 0.3288], ["Ga", 0.1667, 0.3333, 0.3288], ["Ga", 0.3333, 0.6667, 0.3288], ["Ga", 0.3333, 0.1667, 0.3288], ["Ga", 0.5, 0.5, 0.3288], ["Ga", 0.6667, 0.8333, 0.3288], ["Ga", 0.5, 0.0, 0.3288], ["Ga", 0.6667, 0.3333, 0.3288], ["Ga", 0.8333, 0.6667, 0.3288], ["Ga", 0.8333, 0.1667, 0.3288], ["N", 0.1667, 0.6667, 0.3169], ["N", 0.3333, 1.0, 0.3169], ["N", 0.1667, 0.1667, 0.3169], ["N", 0.3333, 0.5, 0.3169], ["N", 0.5, 0.8333, 0.3169], ["N", 0.5, 0.3333, 0.3169], ["N", 0.6667, 0.6667, 0.3169], ["N", 0.8333, 1.0, 0.3169], ["N", 0.6667, 0.1667, 0.3169], ["N", 0.8333, 0.5, 0.3169], ["N", 0.0, 0.8333, 0.3169], ["N", 1.0, 0.3333, 0.3169], ["H", 0.3333, 1.0, 0.2979], ["H", 0.1667, 0.1667, 0.2979], ["H", 0.3333, 0.5, 0.2979], ["H", 0.5, 0.8333, 0.2979], ["H", 0.6667, 0.6667, 0.2979], ["H", 0.6667, 0.1667, 0.2979], ["H", 0.8333, 0.5, 0.2979], ["H", 0.0, 0.8333, 0.2979], ["H", 1.0, 0.3333, 0.2979], ["Ga", 0.999, 0.4901, 0.9998], ["Ga", 0.1626, 0.8314, 0.9972], ["Ga", 0.0013, 0.0029, 0.9981], ["Ga", 0.1682, 0.3337, 0.005], ["Ga", 0.3326, 0.6752, 0.9977], ["Ga", 0.3512, 0.1638, 0.0004], ["Ga", 0.4988, 0.5033, 0.9965], ["Ga", 0.6699, 0.8336, 0.0053], ["Ga", 0.5042, 0.0174, 0.0041], ["Ga", 0.6532, 0.3176, 0.0023], ["Ga", 0.835, 0.6569, 0.9977], ["Ga", 0.8277, 0.1625, 0.9992], ["N", 0.1627, 0.6658, 0.0109], ["N", 0.3242, 0.9894, 0.0135], ["N", 0.1773, 0.1674, 0.01], ["N", 0.3337, 0.507, 0.0106], ["N", 0.5035, 0.841, 0.0112], ["N", 0.4996, 0.3413, 0.0122], ["N", 0.6686, 0.6647, 0.0109], ["N", 0.8355, 0.001, 0.0123], ["N", 0.6725, 0.1689, 0.0154], ["N", 0.8279, 0.4877, 0.0111], ["N", 0.9973, 0.8319, 0.0103], ["N", 0.9971, 0.3223, 0.013], ["Ga", 0.1662, 0.6674, 0.0474], ["Ga", 0.3303, 0.9976, 0.0492], ["Ga", 0.1678, 0.1651, 0.0481], ["Ga", 0.3353, 0.5027, 0.048], ["Ga", 0.4991, 0.8337, 0.0487], ["Ga", 0.4999, 0.3349, 0.0485], ["Ga", 0.6675, 0.6645, 0.0481], ["Ga", 0.8352, 0.0019, 0.0488], ["Ga", 0.6684, 0.1677, 0.0504], ["Ga", 0.833, 0.4987, 0.0479], ["Ga", 1.0, 0.8328, 0.0471], ["Ga", 0.9983, 0.3322, 0.049], ["N", 0.0, 0.5, 0.0602], ["N", 0.1667, 0.8333, 0.0602], ["N", 0.0, 0.0, 0.0602], ["N", 0.1667, 0.3333, 0.0602], ["N", 0.3333, 0.6667, 0.0602], ["N", 0.3333, 0.1667, 0.0602], ["N", 0.5, 0.5, 0.0602], ["N", 0.6667, 0.8333, 0.0602], ["N", 0.5, 0.0, 0.0602], ["N", 0.6667, 0.3333, 0.0602], ["N", 0.8333, 0.6667, 0.0602], ["N", 0.8333, 0.1667, 0.0602], ["Ga", 0.0, 0.5, 0.0967], ["Ga", 0.1667, 0.8333, 0.0967], ["Ga", 0.0, 0.0, 0.0967], ["Ga", 0.1667, 0.3333, 0.0967], ["Ga", 0.3333, 0.6667, 0.0967], ["Ga", 0.3333, 0.1667, 0.0967], ["Ga", 0.5, 0.5, 0.0967], ["Ga", 0.6667, 0.8333, 0.0967], ["Ga", 0.5, 0.0, 0.0967], ["Ga", 0.6667, 0.3333, 0.0967], ["Ga", 0.8333, 0.6667, 0.0967], ["Ga", 0.8333, 0.1667, 0.0967], ["N", 0.1667, 0.6667, 0.1086], ["N", 0.3333, 1.0, 0.1086], ["N", 0.1667, 0.1667, 0.1086], ["N", 0.3333, 0.5, 0.1086], ["N", 0.5, 0.8333, 0.1086], ["N", 0.5, 0.3333, 0.1086], ["N", 0.6667, 0.6667, 0.1086], ["N", 0.8333, 1.0, 0.1086], ["N", 0.6667, 0.1667, 0.1086], ["N", 0.8333, 0.5, 0.1086], ["N", 0.0, 0.8333, 0.1086], ["N", 1.0, 0.3333, 0.1086], ["Ga", 0.1667, 0.6667, 0.145], ["Ga", 0.3333, 1.0, 0.145], ["Ga", 0.1667, 0.1667, 0.145], ["Ga", 0.3333, 0.5, 0.145], ["Ga", 0.5, 0.8333, 0.145], ["Ga", 0.5, 0.3333, 0.145], ["Ga", 0.6667, 0.6667, 0.145], ["Ga", 0.8333, 1.0, 0.145], ["Ga", 0.6667, 0.1667, 0.145], ["Ga", 0.8333, 0.5, 0.145], ["Ga", 0.0, 0.8333, 0.145], ["Ga", 1.0, 0.3333, 0.145], ["N", 0.0, 0.5, 0.1569], ["N", 0.1667, 0.8333, 0.1569], ["N", 0.0, 0.0, 0.1569], ["N", 0.1667, 0.3333, 0.1569], ["N", 0.3333, 0.6667, 0.1569], ["N", 0.3333, 0.1667, 0.1569], ["N", 0.5, 0.5, 0.1569], ["N", 0.6667, 0.8333, 0.1569], ["N", 0.5, 0.0, 0.1569], ["N", 0.6667, 0.3333, 0.1569], ["N", 0.8333, 0.6667, 0.1569], ["N", 0.8333, 0.1667, 0.1569], ["Ga", 0.0, 0.5, 0.1933], ["Ga", 0.1667, 0.8333, 0.1933], ["Ga", 0.0, 0.0, 0.1933], ["Ga", 0.1667, 0.3333, 0.1933], ["Ga", 0.3333, 0.6667, 0.1933], ["Ga", 0.3333, 0.1667, 0.1933], ["Ga", 0.5, 0.5, 0.1933], ["Ga", 0.6667, 0.8333, 0.1933], ["Ga", 0.5, 0.0, 0.1933], ["Ga", 0.6667, 0.3333, 0.1933], ["Ga", 0.8333, 0.6667, 0.1933], ["Ga", 0.8333, 0.1667, 0.1933], ["N", 0.1667, 0.6667, 0.2052], ["N", 0.3333, 1.0, 0.2052], ["N", 0.1667, 0.1667, 0.2052], ["N", 0.3333, 0.5, 0.2052], ["N", 0.5, 0.8333, 0.2052], ["N", 0.5, 0.3333, 0.2052], ["N", 0.6667, 0.6667, 0.2052], ["N", 0.8333, 1.0, 0.2052], ["N", 0.6667, 0.1667, 0.2052], ["N", 0.8333, 0.5, 0.2052], ["N", 0.0, 0.8333, 0.2052], ["N", 1.0, 0.3333, 0.2052], ["H", 0.3333, 1.0, 0.2242], ["H", 0.1667, 0.1667, 0.2242], ["H", 0.3333, 0.5, 0.2242], ["H", 0.5, 0.8333, 0.2242], ["H", 0.6667, 0.6667, 0.2242], ["H", 0.6667, 0.1667, 0.2242], ["H", 0.8333, 0.5, 0.2242], ["H", 0.0, 0.8333, 0.2242], ["H", 1.0, 0.3333, 0.2242], ["Ca", 0.4198, 0.9536, 0.9506], ["Ca", 0.1039, 0.388, 0.898], ["Hf", 0.4942, 0.8104, 0.5808], ["O", 0.0164, 0.133, 0.6174], ["Ca", 0.9906, 0.8034, 0.5808], ["Ca", 0.1261, 0.6164, 0.5782], ["O", 0.6439, 0.457, 0.6078], ["O", 0.7598, 0.2182, 0.6422], ["O", 0.3032, 0.3471, 0.7101], ["O", 0.0026, 0.6449, 0.6091], ["O", 0.5401, 0.092, 0.8125], ["Ca", 0.7189, 0.1676, 0.7199], ["O", 0.8407, 0.0854, 0.6991], ["Ca", 0.3354, 0.1967, 0.6892], ["Ca", 0.8622, 0.3316, 0.9407], ["O", 0.511, 0.9563, 0.7184], ["O", 0.8338, 0.6417, 0.556], ["O", 0.8795, 0.1904, 0.9137], ["Ca", 0.5063, 0.5418, 0.8779], ["O", 0.6418, 0.9629, 0.6039], ["Ca", 0.6949, 0.3092, 0.6752], ["O", 0.4827, 0.9752, 0.8659], ["O", 0.6607, 0.8373, 0.5583], ["O", 0.0483, 0.536, 0.8507], ["Hf", 0.331, 0.988, 0.5797], ["Ca", 0.2088, 0.6892, 0.6337], ["O", 0.2298, 0.3363, 0.8118], ["Ca", 0.4825, 0.8836, 0.8301], ["Ca", 0.6064, 0.7595, 0.6375], ["Ca", 0.6351, 0.8695, 0.6984], ["Ca", 0.6943, 0.2638, 0.7859], ["O", 0.9858, 0.9886, 0.5586], ["Ca", 0.0245, 0.9155, 0.6872], ["O", 0.493, 0.2499, 0.7661], ["O", 0.4853, 0.479, 0.557], ["O", 0.4949, 0.1521, 0.9785], ["O", 0.1821, 0.9888, 0.5995], ["Ca", 0.1566, 0.164, 0.58], ["Ca", 0.3188, 0.8541, 0.6923], ["Ca", 0.8069, 0.0131, 0.9411], ["O", 0.1564, 0.6679, 0.719], ["O", 0.859, 0.6314, 0.9649], ["O", 0.5488, 0.2721, 0.7085], ["Ca", 0.1866, 0.0883, 0.635], ["Ca", 0.5069, 0.1763, 0.8497], ["Ca", 0.6722, 0.0876, 0.8911], ["O", 0.9158, 0.7129, 0.7071], ["O", 0.4236, 0.345, 0.8563], ["O", 0.3344, 0.6623, 0.5575], ["O", 0.0071, 0.6072, 0.7644], ["Ca", 0.3656, 0.5431, 0.6887], ["O", 0.7961, 0.5179, 0.6576], ["O", 0.0013, 0.5115, 0.9142], ["Hf", 0.24, 0.2411, 0.8413], ["Ca", 0.0701, 0.2702, 0.705], ["Ca", 0.3498, 0.081, 0.7936], ["O", 0.7365, 0.7863, 0.938], ["O", 0.2313, 0.6104, 0.7983], ["Ca", 0.4903, 0.6881, 0.9382], ["O", 0.0262, 0.4565, 0.9681], ["O", 0.4992, 0.5136, 0.9634], ["O", 0.1346, 0.3246, 0.5573], ["Hf", 0.9741, 0.4653, 0.7377], ["Ca", 0.1352, 0.6385, 0.9458], ["Ca", 0.8591, 0.4987, 0.8817], ["O", 0.7624, 0.1407, 0.9678], ["Ca", 0.7131, 0.6256, 0.6867], ["Ca", 0.6801, 0.5626, 0.9375], ["Ca", 0.4125, 0.0723, 0.737], ["Ca", 0.0267, 0.5894, 0.8074], ["O", 0.1258, 0.8218, 0.6599], ["O", 0.3226, 0.3192, 0.614], ["O", 0.8, 0.8368, 0.6644], ["O", 0.4914, 0.8521, 0.6617], ["O", 0.268, 0.9071, 0.7653], ["O", 0.8219, 0.289, 0.7529], ["Ca", 0.0127, 0.5955, 0.6836], ["Ca", 0.8307, 0.4323, 0.6219], ["O", 0.1123, 0.1511, 0.6697], ["Ca", 0.6822, 0.1456, 0.5787], ["O", 0.5605, 0.6415, 0.7113], ["O", 0.9139, 0.3571, 0.8053], ["O", 0.7094, 0.3149, 0.555], ["O", 0.257, 0.0802, 0.8315], ["Ca", 0.8468, 0.9822, 0.5914], ["O", 0.5068, 0.5345, 0.6562], ["O", 0.8888, 0.3867, 0.7036], ["O", 0.1714, 0.5241, 0.6653], ["O", 0.1157, 0.4141, 0.7434], ["O", 0.496, 0.663, 0.6009], ["O", 0.987, 0.022, 0.9652], ["O", 0.4584, 0.2198, 0.6519], ["O", 0.7339, 0.276, 0.8674], ["Ca", 0.9649, 0.8394, 0.9467], ["O", 0.503, 0.139, 0.5977], ["O", 0.1789, 0.8543, 0.9625], ["O", 0.109, 0.286, 0.8612], ["O", 0.3561, 0.7291, 0.965], ["O", 0.1774, 0.827, 0.5568], ["O", 0.4462, 0.6907, 0.8531], ["Ca", 0.5416, 0.0416, 0.6339], ["Ca", 0.1449, 0.358, 0.6359], ["Ca", 0.3834, 0.7682, 0.8862], ["Ca", 0.0981, 0.3685, 0.7842], ["Ca", 0.2476, 0.5295, 0.8355], ["Ca", 0.535, 0.3249, 0.5737], ["O", 0.8171, 0.795, 0.6076], ["Ca", 0.314, 0.4772, 0.5823], ["Ca", 0.2652, 0.7063, 0.7595], ["O", 0.5233, 0.9092, 0.9204], ["Hf", 0.4978, 0.3912, 0.6334], ["Ca", 0.8776, 0.0768, 0.6565], ["O", 0.227, 0.9878, 0.71], ["O", 0.3335, 0.1464, 0.5569], ["O", 0.3414, 0.8326, 0.5995], ["Ca", 0.669, 0.6408, 0.5804], ["Ca", 0.0763, 0.8015, 0.7379], ["O", 0.3454, 0.5659, 0.9057], ["Ca", 0.9175, 0.3061, 0.8443], ["Ca", 0.9121, 0.7353, 0.6378], ["O", 0.1656, 0.5048, 0.6074], ["O", 0.6916, 0.5403, 0.8969], ["Ca", 0.4939, 0.407, 0.734], ["O", 0.4976, 0.9809, 0.5569]]}, "structure_after_r2scan": {"lattice_angstrom": [[9.567, 5.524, 0.0], [-9.567, 5.524, 0.0], [0.0, 0.0, 53.737]], "sites_fractional": [["Ga", 0.9972, 0.4975, 0.5149], ["Ga", 0.1657, 0.8316, 0.5232], ["Ga", 0.0007, 0.9955, 0.5248], ["Ga", 0.1678, 0.3293, 0.5237], ["Ga", 0.335, 0.6617, 0.523], ["Ga", 0.3328, 0.1613, 0.5228], ["Ga", 0.4997, 0.4954, 0.523], ["Ga", 0.6645, 0.8289, 0.5238], ["Ga", 0.4972, 0.9924, 0.523], ["Ga", 0.6714, 0.3293, 0.5231], ["Ga", 0.8338, 0.664, 0.5235], ["Ga", 0.8321, 0.1622, 0.5154], ["N", 0.1673, 0.6639, 0.5105], ["N", 0.3336, 0.9952, 0.5104], ["N", 0.1659, 0.1623, 0.5109], ["N", 0.3324, 0.4956, 0.5103], ["N", 0.4993, 0.8289, 0.5103], ["N", 0.5026, 0.3282, 0.5109], ["N", 0.6668, 0.6649, 0.5108], ["N", 0.8335, 0.9954, 0.5107], ["N", 0.6634, 0.1591, 0.5097], ["N", 0.8309, 0.4964, 0.5092], ["N", 0.0004, 0.831, 0.5105], ["N", 0.9999, 0.3305, 0.5095], ["Ga", 0.1696, 0.6694, 0.4735], ["Ga", 0.3334, 0.9999, 0.4743], ["Ga", 0.1666, 0.1655, 0.4747], ["Ga", 0.3338, 0.4996, 0.4744], ["Ga", 0.5004, 0.833, 0.4744], ["Ga", 0.4996, 0.3327, 0.4746], ["Ga", 0.6663, 0.6663, 0.4747], ["Ga", 0.8335, 0.9963, 0.4738], ["Ga", 0.6637, 0.1656, 0.4733], ["Ga", 0.8306, 0.5001, 0.4731], ["Ga", 0.0001, 0.8332, 0.4746], ["Ga", 0.0021, 0.3329, 0.4724], ["N", 0.0, 0.5, 0.4619], ["N", 0.1667, 0.8333, 0.4619], ["N", 0.0, 0.0, 0.4619], ["N", 0.1667, 0.3333, 0.4619], ["N", 0.3333, 0.6667, 0.4619], ["N", 0.3333, 0.1667, 0.4619], ["N", 0.5, 0.5, 0.4619], ["N", 0.6667, 0.8333, 0.4619], ["N", 0.5, 0.0, 0.4619], ["N", 0.6667, 0.3333, 0.4619], ["N", 0.8333, 0.6667, 0.4619], ["N", 0.8333, 0.1667, 0.4619], ["Ga", 0.0, 0.5, 0.4255], ["Ga", 0.1667, 0.8333, 0.4255], ["Ga", 0.0, 0.0, 0.4255], ["Ga", 0.1667, 0.3333, 0.4255], ["Ga", 0.3333, 0.6667, 0.4255], ["Ga", 0.3333, 0.1667, 0.4255], ["Ga", 0.5, 0.5, 0.4255], ["Ga", 0.6667, 0.8333, 0.4255], ["Ga", 0.5, 0.0, 0.4255], ["Ga", 0.6667, 0.3333, 0.4255], ["Ga", 0.8333, 0.6667, 0.4255], ["Ga", 0.8333, 0.1667, 0.4255], ["N", 0.1667, 0.6667, 0.4136], ["N", 0.3333, 1.0, 0.4136], ["N", 0.1667, 0.1667, 0.4136], ["N", 0.3333, 0.5, 0.4136], ["N", 0.5, 0.8333, 0.4136], ["N", 0.5, 0.3333, 0.4136], ["N", 0.6667, 0.6667, 0.4136], ["N", 0.8333, 1.0, 0.4136], ["N", 0.6667, 0.1667, 0.4136], ["N", 0.8333, 0.5, 0.4136], ["N", 0.0, 0.8333, 0.4136], ["N", 1.0, 0.3333, 0.4136], ["Ga", 0.1667, 0.6667, 0.3771], ["Ga", 0.3333, 1.0, 0.3771], ["Ga", 0.1667, 0.1667, 0.3771], ["Ga", 0.3333, 0.5, 0.3771], ["Ga", 0.5, 0.8333, 0.3771], ["Ga", 0.5, 0.3333, 0.3771], ["Ga", 0.6667, 0.6667, 0.3771], ["Ga", 0.8333, 1.0, 0.3771], ["Ga", 0.6667, 0.1667, 0.3771], ["Ga", 0.8333, 0.5, 0.3771], ["Ga", 0.0, 0.8333, 0.3771], ["Ga", 1.0, 0.3333, 0.3771], ["N", 0.0, 0.5, 0.3652], ["N", 0.1667, 0.8333, 0.3652], ["N", 0.0, 0.0, 0.3652], ["N", 0.1667, 0.3333, 0.3652], ["N", 0.3333, 0.6667, 0.3652], ["N", 0.3333, 0.1667, 0.3652], ["N", 0.5, 0.5, 0.3652], ["N", 0.6667, 0.8333, 0.3652], ["N", 0.5, 0.0, 0.3652], ["N", 0.6667, 0.3333, 0.3652], ["N", 0.8333, 0.6667, 0.3652], ["N", 0.8333, 0.1667, 0.3652], ["Ga", 0.0, 0.5, 0.3288], ["Ga", 0.1667, 0.8333, 0.3288], ["Ga", 0.0, 0.0, 0.3288], ["Ga", 0.1667, 0.3333, 0.3288], ["Ga", 0.3333, 0.6667, 0.3288], ["Ga", 0.3333, 0.1667, 0.3288], ["Ga", 0.5, 0.5, 0.3288], ["Ga", 0.6667, 0.8333, 0.3288], ["Ga", 0.5, 0.0, 0.3288], ["Ga", 0.6667, 0.3333, 0.3288], ["Ga", 0.8333, 0.6667, 0.3288], ["Ga", 0.8333, 0.1667, 0.3288], ["N", 0.1667, 0.6667, 0.3169], ["N", 0.3333, 1.0, 0.3169], ["N", 0.1667, 0.1667, 0.3169], ["N", 0.3333, 0.5, 0.3169], ["N", 0.5, 0.8333, 0.3169], ["N", 0.5, 0.3333, 0.3169], ["N", 0.6667, 0.6667, 0.3169], ["N", 0.8333, 1.0, 0.3169], ["N", 0.6667, 0.1667, 0.3169], ["N", 0.8333, 0.5, 0.3169], ["N", 0.0, 0.8333, 0.3169], ["N", 1.0, 0.3333, 0.3169], ["H", 0.3333, 1.0, 0.2979], ["H", 0.1667, 0.1667, 0.2979], ["H", 0.3333, 0.5, 0.2979], ["H", 0.5, 0.8333, 0.2979], ["H", 0.6667, 0.6667, 0.2979], ["H", 0.6667, 0.1667, 0.2979], ["H", 0.8333, 0.5, 0.2979], ["H", 0.0, 0.8333, 0.2979], ["H", 1.0, 0.3333, 0.2979], ["Ga", 0.0023, 0.4934, 0.9991], ["Ga", 0.1617, 0.8308, 0.9967], ["Ga", 0.0017, 0.0036, 0.9974], ["Ga", 0.1672, 0.3365, 0.0037], ["Ga", 0.3343, 0.6795, 0.998], ["Ga", 0.3513, 0.1653, 0.0001], ["Ga", 0.4973, 0.5057, 0.9961], ["Ga", 0.6704, 0.8352, 0.0046], ["Ga", 0.5033, 0.0157, 0.0032], ["Ga", 0.6538, 0.3197, 0.0019], ["Ga", 0.8318, 0.6567, 0.9981], ["Ga", 0.8278, 0.164, 0.9994], ["N", 0.1636, 0.6676, 0.0112], ["N", 0.3245, 0.9907, 0.0131], ["N", 0.1772, 0.1699, 0.0096], ["N", 0.3329, 0.5086, 0.0106], ["N", 0.5055, 0.8427, 0.012], ["N", 0.4999, 0.3429, 0.012], ["N", 0.6668, 0.6654, 0.0111], ["N", 0.8368, 0.0021, 0.0121], ["N", 0.6702, 0.1691, 0.0151], ["N", 0.8298, 0.4886, 0.011], ["N", 0.9968, 0.8323, 0.0102], ["N", 0.9971, 0.3244, 0.013], ["Ga", 0.1662, 0.6677, 0.0473], ["Ga", 0.3304, 0.9976, 0.0488], ["Ga", 0.1679, 0.1658, 0.0476], ["Ga", 0.3348, 0.5026, 0.0477], ["Ga", 0.4997, 0.8342, 0.0486], ["Ga", 0.4999, 0.3353, 0.0482], ["Ga", 0.6671, 0.6649, 0.0479], ["Ga", 0.8352, 0.0017, 0.0484], ["Ga", 0.6679, 0.1675, 0.05], ["Ga", 0.8333, 0.4985, 0.0476], ["Ga", 0.0001, 0.833, 0.0468], ["Ga", 0.9985, 0.3324, 0.0487], ["N", 0.0, 0.5, 0.0602], ["N", 0.1667, 0.8333, 0.0602], ["N", 0.0, 0.0, 0.0602], ["N", 0.1667, 0.3333, 0.0602], ["N", 0.3333, 0.6667, 0.0602], ["N", 0.3333, 0.1667, 0.0602], ["N", 0.5, 0.5, 0.0602], ["N", 0.6667, 0.8333, 0.0602], ["N", 0.5, 0.0, 0.0602], ["N", 0.6667, 0.3333, 0.0602], ["N", 0.8333, 0.6667, 0.0602], ["N", 0.8333, 0.1667, 0.0602], ["Ga", 0.0, 0.5, 0.0967], ["Ga", 0.1667, 0.8333, 0.0967], ["Ga", 0.0, 0.0, 0.0967], ["Ga", 0.1667, 0.3333, 0.0967], ["Ga", 0.3333, 0.6667, 0.0967], ["Ga", 0.3333, 0.1667, 0.0967], ["Ga", 0.5, 0.5, 0.0967], ["Ga", 0.6667, 0.8333, 0.0967], ["Ga", 0.5, 0.0, 0.0967], ["Ga", 0.6667, 0.3333, 0.0967], ["Ga", 0.8333, 0.6667, 0.0967], ["Ga", 0.8333, 0.1667, 0.0967], ["N", 0.1667, 0.6667, 0.1086], ["N", 0.3333, 1.0, 0.1086], ["N", 0.1667, 0.1667, 0.1086], ["N", 0.3333, 0.5, 0.1086], ["N", 0.5, 0.8333, 0.1086], ["N", 0.5, 0.3333, 0.1086], ["N", 0.6667, 0.6667, 0.1086], ["N", 0.8333, 1.0, 0.1086], ["N", 0.6667, 0.1667, 0.1086], ["N", 0.8333, 0.5, 0.1086], ["N", 0.0, 0.8333, 0.1086], ["N", 1.0, 0.3333, 0.1086], ["Ga", 0.1667, 0.6667, 0.145], ["Ga", 0.3333, 1.0, 0.145], ["Ga", 0.1667, 0.1667, 0.145], ["Ga", 0.3333, 0.5, 0.145], ["Ga", 0.5, 0.8333, 0.145], ["Ga", 0.5, 0.3333, 0.145], ["Ga", 0.6667, 0.6667, 0.145], ["Ga", 0.8333, 1.0, 0.145], ["Ga", 0.6667, 0.1667, 0.145], ["Ga", 0.8333, 0.5, 0.145], ["Ga", 0.0, 0.8333, 0.145], ["Ga", 1.0, 0.3333, 0.145], ["N", 0.0, 0.5, 0.1569], ["N", 0.1667, 0.8333, 0.1569], ["N", 0.0, 0.0, 0.1569], ["N", 0.1667, 0.3333, 0.1569], ["N", 0.3333, 0.6667, 0.1569], ["N", 0.3333, 0.1667, 0.1569], ["N", 0.5, 0.5, 0.1569], ["N", 0.6667, 0.8333, 0.1569], ["N", 0.5, 0.0, 0.1569], ["N", 0.6667, 0.3333, 0.1569], ["N", 0.8333, 0.6667, 0.1569], ["N", 0.8333, 0.1667, 0.1569], ["Ga", 0.0, 0.5, 0.1933], ["Ga", 0.1667, 0.8333, 0.1933], ["Ga", 0.0, 0.0, 0.1933], ["Ga", 0.1667, 0.3333, 0.1933], ["Ga", 0.3333, 0.6667, 0.1933], ["Ga", 0.3333, 0.1667, 0.1933], ["Ga", 0.5, 0.5, 0.1933], ["Ga", 0.6667, 0.8333, 0.1933], ["Ga", 0.5, 0.0, 0.1933], ["Ga", 0.6667, 0.3333, 0.1933], ["Ga", 0.8333, 0.6667, 0.1933], ["Ga", 0.8333, 0.1667, 0.1933], ["N", 0.1667, 0.6667, 0.2052], ["N", 0.3333, 1.0, 0.2052], ["N", 0.1667, 0.1667, 0.2052], ["N", 0.3333, 0.5, 0.2052], ["N", 0.5, 0.8333, 0.2052], ["N", 0.5, 0.3333, 0.2052], ["N", 0.6667, 0.6667, 0.2052], ["N", 0.8333, 1.0, 0.2052], ["N", 0.6667, 0.1667, 0.2052], ["N", 0.8333, 0.5, 0.2052], ["N", 0.0, 0.8333, 0.2052], ["N", 1.0, 0.3333, 0.2052], ["H", 0.3333, 1.0, 0.2242], ["H", 0.1667, 0.1667, 0.2242], ["H", 0.3333, 0.5, 0.2242], ["H", 0.5, 0.8333, 0.2242], ["H", 0.6667, 0.6667, 0.2242], ["H", 0.6667, 0.1667, 0.2242], ["H", 0.8333, 0.5, 0.2242], ["H", 0.0, 0.8333, 0.2242], ["H", 1.0, 0.3333, 0.2242], ["Ca", 0.4102, 0.9624, 0.9498], ["Ca", 0.0827, 0.4194, 0.8948], ["Hf", 0.4912, 0.811, 0.5807], ["O", 0.9869, 0.153, 0.611], ["Ca", 0.9901, 0.8016, 0.5823], ["Ca", 0.125, 0.6173, 0.5794], ["O", 0.6459, 0.4516, 0.6092], ["O", 0.7432, 0.2063, 0.6454], ["O", 0.2746, 0.3876, 0.7058], ["O", 0.9977, 0.6408, 0.611], ["O", 0.5469, 0.0991, 0.8117], ["Ca", 0.7738, 0.1755, 0.7239], ["O", 0.868, 0.0846, 0.6994], ["Ca", 0.3206, 0.2376, 0.6878], ["Ca", 0.8605, 0.3404, 0.9421], ["O", 0.5535, 0.046, 0.7079], ["O", 0.8386, 0.6449, 0.5562], ["O", 0.8666, 0.2035, 0.9126], ["Ca", 0.512, 0.552, 0.8725], ["O", 0.6364, 0.9587, 0.6051], ["Ca", 0.669, 0.2971, 0.6806], ["O", 0.4651, 0.9849, 0.8655], ["O", 0.658, 0.8377, 0.5578], ["O", 0.0416, 0.5291, 0.8593], ["Hf", 0.3261, 0.9863, 0.5802], ["Ca", 0.2083, 0.6856, 0.6343], ["O", 0.2264, 0.3683, 0.8098], ["Ca", 0.4506, 0.8796, 0.8293], ["Ca", 0.5999, 0.7531, 0.6357], ["Ca", 0.6355, 0.8938, 0.6929], ["Ca", 0.7063, 0.2764, 0.7861], ["O", 0.9858, 0.9849, 0.5582], ["Ca", 0.9839, 0.9607, 0.6908], ["O", 0.5219, 0.2589, 0.7661], ["O", 0.4928, 0.4808, 0.5564], ["O", 0.4935, 0.1547, 0.9777], ["O", 0.1795, 0.9891, 0.6005], ["Ca", 0.1488, 0.1619, 0.5815], ["Ca", 0.3101, 0.8881, 0.6901], ["Ca", 0.817, 0.0263, 0.9397], ["O", 0.1504, 0.6814, 0.7175], ["O", 0.839, 0.6251, 0.9654], ["O", 0.5377, 0.3556, 0.7059], ["Ca", 0.2081, 0.0521, 0.64], ["Ca", 0.5042, 0.1871, 0.8477], ["Ca", 0.6564, 0.0984, 0.8912], ["O", 0.9164, 0.7425, 0.7042], ["O", 0.4271, 0.3581, 0.8518], ["O", 0.3333, 0.6644, 0.5569], ["O", 0.0133, 0.64, 0.7646], ["Ca", 0.3597, 0.5843, 0.6827], ["O", 0.7891, 0.5162, 0.6605], ["O", 0.9673, 0.5229, 0.9167], ["Hf", 0.2404, 0.2618, 0.8374], ["Ca", 0.0593, 0.3127, 0.6918], ["Ca", 0.3628, 0.0894, 0.7905], ["O", 0.7308, 0.7948, 0.9385], ["O", 0.2538, 0.7045, 0.8067], ["Ca", 0.4855, 0.7055, 0.938], ["O", 0.0402, 0.462, 0.9681], ["O", 0.4904, 0.5201, 0.9632], ["O", 0.1421, 0.3251, 0.5564], ["Hf", 0.0091, 0.5022, 0.7398], ["Ca", 0.1523, 0.6361, 0.9422], ["Ca", 0.8406, 0.5056, 0.8829], ["O", 0.7684, 0.1455, 0.9679], ["Ca", 0.6973, 0.6196, 0.6885], ["Ca", 0.6694, 0.5688, 0.9369], ["Ca", 0.4347, 0.1271, 0.7325], ["Ca", 0.0264, 0.6201, 0.8068], ["O", 0.1443, 0.834, 0.6574], ["O", 0.331, 0.3192, 0.6106], ["O", 0.7836, 0.8482, 0.663], ["O", 0.4561, 0.823, 0.6609], ["O", 0.291, 0.9396, 0.7581], ["O", 0.8767, 0.307, 0.7568], ["Ca", 0.9991, 0.6052, 0.6845], ["Ca", 0.832, 0.4288, 0.6266], ["O", 0.1085, 0.1629, 0.6627], ["Ca", 0.6804, 0.151, 0.5815], ["O", 0.5485, 0.6727, 0.7088], ["O", 0.9278, 0.392, 0.8078], ["O", 0.6989, 0.3101, 0.5556], ["O", 0.2462, 0.0987, 0.8252], ["Ca", 0.8344, 0.9729, 0.5882], ["O", 0.4898, 0.5273, 0.6541], ["O", 0.9034, 0.395, 0.7071], ["O", 0.1375, 0.4986, 0.6633], ["O", 0.1677, 0.4968, 0.7536], ["O", 0.4997, 0.6637, 0.5991], ["O", 0.9898, 0.0191, 0.9644], ["O", 0.4422, 0.2087, 0.6527], ["O", 0.7207, 0.2862, 0.8668], ["Ca", 0.96, 0.8293, 0.9466], ["O", 0.4945, 0.1338, 0.5992], ["O", 0.1718, 0.8497, 0.9623], ["O", 0.1119, 0.2993, 0.8592], ["O", 0.3676, 0.752, 0.9667], ["O", 0.1748, 0.8263, 0.5571], ["O", 0.4302, 0.6903, 0.8553], ["Ca", 0.5296, 0.0344, 0.635], ["Ca", 0.1524, 0.3497, 0.6323], ["Ca", 0.3705, 0.7832, 0.8866], ["Ca", 0.0602, 0.3408, 0.783], ["Ca", 0.2294, 0.5424, 0.8359], ["Ca", 0.5244, 0.3199, 0.5754], ["O", 0.8188, 0.7964, 0.6081], ["Ca", 0.3188, 0.4796, 0.5806], ["Ca", 0.2735, 0.7349, 0.765], ["O", 0.5167, 0.9213, 0.9199], ["Hf", 0.4921, 0.383, 0.6332], ["Ca", 0.8698, 0.0833, 0.6478], ["O", 0.227, 0.0251, 0.7067], ["O", 0.3304, 0.143, 0.5569], ["O", 0.3354, 0.8289, 0.5992], ["Ca", 0.6716, 0.6355, 0.5811], ["Ca", 0.0886, 0.8315, 0.7349], ["O", 0.2857, 0.5984, 0.9134], ["Ca", 0.908, 0.3127, 0.8456], ["Ca", 0.9086, 0.7377, 0.6399], ["O", 0.1802, 0.5129, 0.6065], ["O", 0.6742, 0.5534, 0.896], ["Ca", 0.4601, 0.465, 0.7305], ["O", 0.4987, 0.9843, 0.5575]]}, "definitions": "The barrier for holes is the channel's valence edge less the insulator's, and that for electrons is the insulator's conduction edge less the channel's. By our own rule, the glass's valence edge passes over one filled level for every 20 anions, which in oxides usually puts it 0.2 to 0.7 eV under the highest, and with nitrogen can put it further. Its conduction edge passes over up to as many empty levels that are spread over fewer than ten atoms.", "run_times": ["r²SCAN and HSE06 on the channel's crystal (4 atoms): 11 s on 16 vCPUs (Intel Xeon).", "melt, quench and vibrations of the glass with PET-MAD, 6 runs (109 atoms): 2,020 to 2,781 s each on 4 vCPUs (AMD EPYC).", "r²SCAN relaxation of the glass in the DFT code, 6 runs (109 atoms): 121 to 894 s each on 16 vCPUs (AMD EPYC).", "levels of the glass in the DFT code, once with HSE06 and twice with dielectric-dependent PBE0, 6 runs (109 atoms): 330 to 530 s each on 16 vCPUs (AMD EPYC).", "melt and quench of the insulator on the channel with PET-MAD, 10 runs (292 atoms): 1,151 to 2,296 s each on 16 vCPUs (AMD EPYC).", "r²SCAN relaxation of the stack in the DFT code, 10 runs (382 atoms): 377 to 1,140 s each on 16 vCPUs (AMD EPYC, Intel Xeon)."]}